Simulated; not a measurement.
{"formula": "BaAu2SbSe4", "space_group": "I222", "property": "magnetic ground state among collinear orders", "method": {"name": "r²SCAN+rVV10", "program": "dft", "known_error": "On metals with no moment on V to Ni or in an f shell in our tests, it told rightly whether a magnet has a net moment or is an antiferromagnet in 4 of 7, gave moments to 7 of 18 that have no magnetic order, and made weak magnets' moments several times too large. Its competing phases and elements may have used any of our builds. Put on one zero, their energies agreed within 0.13 meV per atom in nine of ten, but about one magnetic run in fifty ended in another state."}, "notes": ["The moments are spins alone, and a site's is that within a sphere whose radius is about 0.4 of its atom's shortest bond.", "The values with spin–orbit coupling rest on a further run, with no atom moved and the spins started along c. All the others leave it out.", "The polarisation is averaged over about 0.1 eV."], "caution": "Some of these results are doubtful; see the notes after them.", "values": {"magnetic_order": "ferromagnetic", "kind_of_order_is_decided_in_this_method": false, "net_moment_μB_per_formula_unit": 0.86, "magnetisation_T": 0.043, "site_moments_μB": {"Sb": 0.07, "Se": 0.11}, "spin_polarisation_at_fermi_level_percent": 15, "with_spin_orbit": {"net_spin_moment_μB_per_formula_unit": 0.22}, "without_it_on_the_same_k_points": {"net_spin_moment_μB_per_formula_unit": 0.87}, "list_of_orders": [{"order": "parallel spins", "energy_meV_per_magnetic_atom": 0}, {"order": "no moments", "energy_meV_per_magnetic_atom": 2.1}]}, "structure": {"cell": {"a": 6.837, "b": 8.07, "c": 8.426}, "sites": [["Ba", "2a", 0, 0, 0], ["Au", "4j", 0, 0.5, 0.1752], ["Sb", "2c", 0, 0, 0.5], ["Se", "8k", 0.2205, 0.189, 0.3133]], "relaxed_in": "r²SCAN+rVV10", "starting_structure": "a calculated one from the Alexandria database"}, "ground_state": {"method": "r²SCAN+rVV10", "program": "dft", "energy_above_hull_meV_per_atom": 120}, "notes_on_the_results": {"notes": ["By their coarse meshes of k-points, the list's energies can be several meV off.", "The magnetic order is undecided, since no order with opposed spins was tried. The values are for parallel spins. DFT often gives a metal weak moments that the real one lacks, so this one's may not be real.", "This is the lowest state found from two collinear starts. The list's distances and energies, per Sb or Se atom, are from rougher runs with fewer k-points, on the structure relaxed from parallel spins. With the two compared states relaxed and with the full k-points, the best other state lies 0.5 meV per Sb or Se atom higher.", "It isn't a half-metal: the majority spin has a gap of 0.84 eV, but the Fermi level lies 0.11 eV below it.", "Spin–orbit coupling takes the ground state's density of states at the Fermi level from 0.32 to 0.66 per eV per atom. So large a change may come from a sharp peak, and is then unreliable."]}}